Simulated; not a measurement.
{"formula": "KAgCoBr4", "space_group": "I-4", "property": "refractive index and optical absorption", "method": {"name": "r²SCAN+U+rVV10 by independent particles, moved to HSE06's gap, without excitons, local fields, phonons or spin–orbit coupling", "program": "dft", "known_error": "We have no test on magnets, and in our tests on 54 other crystals with direct gaps over 1.2 eV, it missed the refractive index measured below the gap by 3% on average."}, "notes": ["In a magnet one shift for all transitions is crude, and those within an ion's own shell, which colour many such crystals, are missing.", "The onsets share the error of HSE06's gap. In our tests on 44 magnetic insulators of 3d metals, HSE06 missed the measured gap, mostly an edge of absorption, by 0.7 eV on average, and was usually too wide.", "Coordinates of k are in the reciprocal axes of the conventional cell.", "The remaining notes are on the crystal's structure and ground state.", "In our tests on five chlorides and bromides, the gap in r²SCAN with a U was up to 1.5 eV too narrow.", "r²SCAN+U+rVV10 can choose the wrong magnetic order, or give one to a crystal that really has none."], "caution": "The crystal's structure or ground state is in some doubt; see the notes after the results.", "structure": {"cell": {"a": 7.307, "c": 8.279}, "sites": [["K", "2a", 0, 0, 0], ["Ag", "2b", 0, 0, 0.5], ["Co", "2c", 0, 0.5, 0.25], ["Br", "8g", 0.1962, 0.2441, 0.3323]], "relaxed_in": "r²SCAN+U+rVV10 (U = 2.3 eV on Co)", "starting_structure": "a calculated one from the Alexandria database"}, "values": {"refractive_index_at_long_wavelengths": 1.79, "electronic_permittivity": 3.22, "refractive_index_at_589_nm": 1.84, "refractive_index_at_589_nm_by_polarisation": {"across c": 1.87, "along c": 1.76}, "birefringence_at_long_wavelengths": 0.099, "birefringence_at_589_nm": 0.111, "abbe_number": 25, "onset_of_direct_absorption_at_1_per_μm_eV": 3.6, "onset_above_band_gap_eV": 0.21, "onset_of_direct_absorption_at_10_per_μm_eV": 4.08, "direct_absorption_at_589_nm_per_μm": 0, "efficiency_of_an_ideal_solar_cell_0.5_μm_thick_by_direct_absorption_percent": 0.8}, "ground_state": {"method": "r²SCAN+U+rVV10", "program": "dft", "energy_above_hull_meV_per_atom": 72, "magnetic_order": "ferromagnetic", "kind_of_order_is_decided_in_this_method": false}, "notes_on_the_results": {"notes": ["Every transition is moved up by 1.09 eV, which makes the least direct gap 3.57 eV, as in HSE06. The band gap in HSE06 is 3.40 eV, and without a phonon or the flip of a spin nothing is absorbed between the two.", "The transition across r²SCAN+U+rVV10's least direct gap, at the zone-boundary point k = (0, 0, 1), is weak: its Kane energy 2|p|²/m is 0.14 eV, as a mean over polarisations (0.20 across c and 0.00 along c). That is summed over the 2 transitions within about 0.03 eV of the lowest. No transition at that point up to 3.0 eV higher has a mean Kane energy of 1 eV.", "The polarisations' onsets lie close together: their spread, from where one reaches 1 per μm to where all do, is 0.07 eV.", "Up to 11 eV, the mean ε₂, smoothed by 0.1 eV, has peaks of 0.77 at 4.1 eV, 0.65 at 4.5 eV, 2.3 at 6.7 eV and 4.7 at 9.3 eV.", "The remaining notes are on the crystal's structure and ground state.", "The crystal's relaxation moved far from the starting structure.", "The magnetic order is undecided, since the lowest states are too close to rank with confidence."]}, "run_times": {"this_property": ["HSE06 single point (7 atoms, 32 k-points, spin-polarised): 35 s on 16 vCPUs (Intel Xeon).", "r²SCAN+U+rVV10 single point with independent-particle optics (7 atoms, 192 k-points, 48-point k-mesh for the optics, 82 bands, k·p interpolation between the k-points, spin-polarised): 1.9 min on 4 vCPUs (Intel Xeon).", "r²SCAN+U+rVV10 single point with independent-particle optics (7 atoms, 192 k-points, 1 k-point for the optics, 20 empty bands, spin-polarised): 1.8 min on 4 vCPUs (Intel Xeon).", "Together these used 24 vCPU-minutes."]}}